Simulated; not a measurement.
{"formula": "MnSb3(PO4)6", "space_group": "P1", "property": "refractive index and optical absorption", "method": {"name": "r²SCAN+U by independent particles, moved to HSE06's gap, without excitons, local fields, phonons or spin–orbit coupling", "program": "dft", "known_error": "We have no test on magnets, and in our tests on 54 other crystals with direct gaps over 1.2 eV, it missed the refractive index measured below the gap by 3% on average."}, "notes": ["The onsets share the error of HSE06's gap. In our tests on 44 magnetic insulators of 3d metals, HSE06 missed the measured gap, mostly an edge of absorption, by 0.7 eV on average, and was usually too wide.", "Coordinates of k are in the reciprocal axes of the conventional cell.", "The remaining notes are on the crystal's structure and ground state.", "In our tests on oxides, the gap in r²SCAN with a U missed measured ones by 0.5 eV on average, and was about as often too wide as too narrow.", "r²SCAN+U can choose the wrong magnetic order, or give one to a crystal that really has none.", "With a U, an order of the d orbitals can distort a crystal far more than it really does."], "caution": "Some of these results are doubtful; see the notes after them.", "structure": {"cell": {"a": 8.253, "b": 8.299, "c": 8.8, "alpha": 62.09, "beta": 89.97, "gamma": 60.62}, "sites": [["Mn", "1a", 0, 0, 0], ["Sb", "1a", 0.2098, 0.5802, 0.6294], ["Sb", "1a", 0.4932, 0.0098, 0.4859], ["Sb", "1a", 0.7017, 0.5938, 0.1119], ["P", "1a", 0.0991, 0.0843, 0.2974], ["P", "1a", 0.3153, 0.0802, 0.8133], ["P", "1a", 0.386, 0.5055, 0.3069], ["P", "1a", 0.5989, 0.514, 0.8068], ["P", "1a", 0.8166, 0.8005, 0.3028], ["P", "1a", 0.8922, 0.7933, 0.813], ["O", "1a", 0.0935, 0.672, 0.7904], ["O", "1a", 0.1304, 0.0386, 0.1496], ["O", "1a", 0.1377, 0.885, 0.4779], ["O", "1a", 0.1758, 0.0106, 0.8551], ["O", "1a", 0.195, 0.6576, 0.1671], ["O", "1a", 0.2357, 0.3023, 0.7931], ["O", "1a", 0.2398, 0.147, 0.3253], ["O", "1a", 0.3453, 0.111, 0.6306], ["O", "1a", 0.3734, 0.479, 0.4925], ["O", "1a", 0.4565, 0.448, 0.7944], ["O", "1a", 0.4884, 0.2739, 0.3373], ["O", "1a", 0.5164, 0.917, 0.9602], ["O", "1a", 0.5233, 0.7293, 0.6225], ["O", "1a", 0.5355, 0.5711, 0.2669], ["O", "1a", 0.559, 0.5715, 0.954], ["O", "1a", 0.6146, 0.9125, 0.329], ["O", "1a", 0.7393, 0.904, 0.637], ["O", "1a", 0.8039, 0.3441, 0.8451], ["O", "1a", 0.835, 0.6287, 0.2656], ["O", "1a", 0.836, 0.9745, 0.1563], ["O", "1a", 0.8671, 0.9613, 0.8509], ["O", "1a", 0.8787, 0.6087, 0.9656], ["O", "1a", 0.8901, 0.2734, 0.2588], ["O", "1a", 0.9721, 0.6595, 0.4864]], "relaxed_in": "r²SCAN+U (U = 1.7 eV on Mn)", "starting_structure": "a calculated one from the Alexandria database"}, "values": {"refractive_index_at_long_wavelengths": 1.65, "electronic_permittivity": 2.72, "refractive_index_at_589_nm": 1.67, "refractive_index_at_589_nm_by_polarisation": {"at 57° from b": 1.64, "at 17° from c": 1.67, "at 16° from a": 1.68}, "birefringence_at_long_wavelengths": 0.034, "birefringence_at_589_nm": 0.04, "abbe_number": 49, "onset_of_direct_absorption_at_1_per_μm_eV": 4.44, "onset_above_band_gap_eV": 1.27, "onset_of_direct_absorption_at_10_per_μm_eV": 5.09, "direct_absorption_at_589_nm_per_μm": 0, "efficiency_of_an_ideal_solar_cell_0.5_μm_thick_by_direct_absorption_percent": 0.1}, "ground_state": {"method": "r²SCAN+U", "program": "dft", "energy_above_hull_meV_per_atom": 0, "magnetic_order": "ferromagnetic", "kind_of_order_is_decided_in_this_method": false}, "notes_on_the_results": {"notes": ["Every transition is moved up by 1.68 eV, which makes the least direct gap 3.17 eV, as in HSE06. That is also its band gap.", "The transition across r²SCAN+U's least direct gap, at the zone-boundary point k = (0.5, 0, −0.5), is forbidden or nearly so: its Kane energy 2|p|²/m is under 0.01 eV. No transition at that point up to 3.0 eV higher has a mean Kane energy of 1 eV.", "Direct absorption that is under 1 per μm, but can still matter in a thick piece, begins at the least direct gap of 3.17 eV.", "Some polarisation reaches 1 per μm at 4.42 eV, and at 5.10 eV all of them do, a spread of 0.68 eV. The first polarisation lies at 43° from a and the last at 56° from b, 89° apart.", "Up to 10 eV, the mean ε₂, smoothed, has peaks of 0.62 at 5.1 eV and 1.6 at 7.6 eV.", "Sunlight (AM1.5G) offers 1.2 mA/cm² above the band gap of 3.17 eV, of which a film 500 nm thick on a mirror, with no reflection at its front, absorbs 0.0. With only the radiative loss of a perfect absorber with that gap, a film's efficiency would be 0.1%. That is as uncertain as the absorption near the edge.", "The shift exceeds the gap that it corrects, so the strength of the absorption near the edge is uncertain. Where that absorption is strong, the index is uncertain too, even at long wavelengths. In a magnet one shift for all transitions is crude, and those within an ion's own shell, which colour many such crystals, are missing. If p, d or f levels of Sb form a band edge, spin–orbit coupling mixes them, which can brighten a weak or forbidden transition, though not one that parity forbids, and can shrink the spread between polarisations.", "The remaining notes are on the crystal's structure and ground state.", "The crystal's relaxation began in space group R3 with 34 atoms in the primitive cell, and didn't keep that symmetry.", "The magnetic order is undecided, since the lowest states are too close to rank with confidence. The spins lie 8.3 Å or more apart and hardly couple, so they would be paramagnetic at all but the lowest temperatures."]}, "run_times": {"this_property": ["HSE06 single point with band energies (34 atoms, 3×3×3 k-mesh, bands at 8 k-points, spin-polarised): 2.2 min on 32 vCPUs (AMD EPYC).", "r²SCAN+U single point with independent-particle optics, 2 runs (34 atoms, 108 k-points, spin-polarised): 3.8 min (1 k-point for the optics, 48 empty bands) and 53 min (102 empty bands) on 16 vCPUs (AMD EPYC).", "Together these used 16 vCPU-hours."]}}